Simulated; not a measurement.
{"formula": "Zn3Mn2O7", "space_group": "Cmc2_1", "property": "effective masses", "method": {"name": "r²SCAN+U without spin–orbit coupling or phonons, as the bare bands' conductivity masses, averaged over each edge's carriers at 300 K", "program": "The DFT code and BoltzTraP2 26.3.1"}, "notes": ["A carrier's mass is the harmonic mean over directions.", "The distance to the next band is the least at one k-point, among the states within 0.1 eV of the edge.", "A density-of-states mass is that of one band with both spins which would hold as many carriers.", "The moments are held in their order, which a real crystal may have lost at 300 K. Another order, even of nearly the same energy, can halve or double a heavy mass.", "These masses can depend strongly on the U, and with the same U two codes differed by a quarter in one of our tests. Real carriers in such a crystal may hop as small polarons, which are left out.", "Coordinates of k are in the reciprocal axes of the conventional cell.", "The remaining notes are on the crystal's structure and ground state.", "In our tests on oxides, the gap in r²SCAN with a U missed measured ones by 0.5 eV on average, and was about as often too wide as too narrow.", "r²SCAN+U can choose the wrong magnetic order, or give one to a crystal that really has none."], "caution": "Some of these results are doubtful; see the notes after them.", "values": {"electron_mass_mₑ": 1.0, "electron_masses_by_direction_mₑ": {"along b": 0.59, "along c": 0.95, "along a": 3.9}, "electron_density_of_states_mass_mₑ": 0.7, "effective_density_of_conduction_states_at_300_K_per_cm3": 1.5e+19, "conduction_bottom_at": "Γ", "distance_to_the_next_conduction_band_of_its_spin_eV": 0.23, "distance_to_the_conduction_bottom_of_the_other_spin_eV": 1.54, "hole_mass_mₑ": 7.4, "hole_masses_by_direction_mₑ": {"along a": 6.5, "along c": 7.2, "along b": 9.1}, "hole_density_of_states_mass_mₑ": 7.9, "effective_density_of_valence_states_at_300_K_per_cm3": 5.5e+20, "valence_top_at": "near k = (1, 0.2, 0)", "distance_to_the_next_valence_band_of_its_spin_eV": 0.0, "distance_to_the_valence_top_of_the_other_spin_eV": 0.08}, "structure": {"cell": {"a": 17.787, "b": 5.039, "c": 5.121}, "sites": [["Zn", "4a", 0, 0.2462, 0], ["Zn", "8b", 0.1976, 0.2408, 0.1025], ["Mn", "8b", 0.1024, 0.2495, 0.545], ["O", "4a", 0, 0.3704, 0.6108], ["O", "8b", 0.0764, 0.0675, 0.2305], ["O", "8b", 0.132, 0.4373, 0.8502], ["O", "8b", 0.202, 0.1371, 0.4875]], "relaxed_in": "r²SCAN+U (U = 1.7 eV on Mn)", "starting_structure": "a calculated one from the Materials Project"}, "ground_state": {"method": "r²SCAN+U", "program": "dft", "energy_above_hull_meV_per_atom": 80, "magnetic_order": "ferromagnetic"}, "notes_on_the_results": {"notes": ["The gap of these bands, 0.94 eV, is well under HSE06's, 1.97, but HSE06 can overstate the gaps of such compounds, so either may be the nearer."], "on_the_method": {"known_error": "We have no test on magnets or on bands as narrow as its holes', whose masses depend strongly on the functional and the U, and whose real carriers often hop as small polarons."}}, "run_times": {"this_property": ["r²SCAN+U single point with band energies, 8 runs (24 atoms, 192 k-points, spin-polarised): from 25 s (bands at 1 k-point) to 89 s (bands at 257 k-points) on 16 vCPUs (AMD EPYC), summing to 8.2 min.", "BoltzTraP2, band interpolation and Boltzmann transport (24 atoms, 15 bands, 544 irreducible k-points): 11 s on 4 vCPUs (AMD EPYC).", "Together these used 2.2 vCPU-hours."]}}